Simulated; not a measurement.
{"property": "core-level binding energies and their shifts (XPS)", "surface": "bare Ru(0001)", "species": "What this step leaves on the surface.", "step": "Further dissociation, on bare Ru(0001): first SiH₄ dissociates at its bond to H; and in this step the fragment gives H to the face", "notation": "A star marks what is bound to the surface.", "molecules": ["SiH₄, silane"], "structure_from": "r²SCAN+rVV10 in our DFT code relaxed it, after a search with a learned potential. Nothing here shows that the step occurs, and the product may have lower forms.", "series": ["Core levels after a step on several surfaces: first SiH₄ dissociates at its bond to H; and in this step the fragment gives H to the face, changing the surface", "Core levels after a step on bare Ru(0001): SiH₄ loses one H after another, the first as it arrives from the gas, changing the number of ligands already lost"], "slab": "The slab was cut from the bulk crystal, with 4 atomic layers. The lowest 2 are held at the bulk's places. Here its cell has 64 Ru, Si and 4 H in all, on 1.01 nm², which makes 0.99 of the added species per nm².", "definition": "A binding energy is the energy that takes one electron out of that atom's core shell, with the other electrons relaxed and the nuclei held, as in the main line of an X-ray photoelectron spectrum (XPS). It counts from the Fermi level. For a shift from a gas, the clean face's work function is added. A shift is this line less the other, so that a positive one is a higher binding energy. Its initial-state part is the change in the depth of the shell's Kohn–Sham level without a hole, and its final-state part is the rest, which is negative where the hole is better screened. Satellites, multiplets and vibrations are left out.", "method": "Plane-wave PAW DFT in VASP 6.6.1, in r²SCAN, RPBE and PBEsol, all on that one structure, with a cutoff of 450 eV, real-space projectors, Gaussian smearing of 0.15 eV, a shifted 3×3 mesh, and the Coulomb kernel cut off across the vacuum. The PAW files are Ru, Si_GW and H. Each energy is the difference of two self-consistent total energies, with and without the hole (ΔSCF). The hole is spherical and has no spin, and the rest of the core is frozen. The runs have no spin. The electron goes to the Fermi level. Our own classical correction, for a charge and its mirror image with the calculated dipole, takes out the repulsion of the hole's periodic images. Charges are Bader's, from critic2, and count the hole's own. They're only a rough guide to a shift, since a hole makes its atom's basin swell, and the border between two atoms of one element moves easily. So a species' gain of Bader electrons overstates what the hole draws from the slab, most of all where its atom is bonded to the surface. A bond here is a distance within about 0.4 Å of the sum of two covalent radii. For H that is 0.3 Å, so a line's fragment may be named without an H that bridges to the surface.", "scale": "The calculation gives only differences, so each functional is made to match one measured line of each element, which no shift depends on: Si 2p3/2 at 107.1 eV in SiH4 gas (our estimate from the 107.3 eV that Ozaki et al., 2016 give for Si 2p, which we take for the doublet's centre); Ru 3d5/2 at 280 eV from the Fermi level in ruthenium (as given by the X-Ray Data Booklet).", "known_errors": "Our lab check was on faces of metals, clean and with atoms or small molecules. r²SCAN missed 19 measured shifts of the substrate's own top atoms by 0.07 eV on average, or 20% of their mean size (RPBE by 0.06 eV and PBEsol by 0.06 eV), and by 0.1 at most, and had the right sign in 15 of the 15 of 0.2 eV or more. It missed 34 binding energies by 0.20 eV on average, or 0.05% (RPBE by 0.26 eV and PBEsol by 0.27 eV), and by 0.7 at most. In a change of those from one species or surface to another it missed by 0.29 eV, or 23% of the changes' mean size. That met our own marks. It had no case like this one, with such a species on this sort of substrate, so these values' errors may be larger. On the molecules by which we chose the PAW files, r²SCAN's shifts differed on average from those of all-electron PySCF, whose whole core relaxes, by 0.18 eV for Si (7%; 6 molecules; 0.11 eV in the final-state part alone) and 0.34 eV for Ru (5%; 3 molecules; 0.07 eV in the final-state part alone). In tests on Al, Cu or Ru, a line moved by 0.02 eV on average and 0.07 at most with the holes twice as far apart, at the same coverage (6 holes, in PBEsol); by 0.01 eV on average and 0.02 at most with a finer k-mesh (6 holes, in PBEsol); by 0.04 eV on average and 0.14 at most with a cutoff of 600 eV and exact projectors (6 holes, in r²SCAN). At the top of a tall species the holes' distance moved one by 0.11 eV. No thicker slab of a metal was tested. No shift of a surface species from a free molecule was checked against measurements, and such a one also has the error of the face's vacuum level. The lines are for this coverage, and include the field of the species in the other cells. In three PBEsol tests outside metals, a quarter of the coverage moved a line by 0.14 to 0.37 eV, or 14 to 27% of the species' change to the vacuum level. A line also depends on its structure: bonds 0.02 Å shorter moved one molecule's Hf 4f by 0.22 eV.", "doubts_on_the_structure": ["Each line's atom is described by its bonds in the structure that was used."], "substrate": {"about": "Its own lines are of a hole in a supercell of 96 atoms of the bulk crystal, at the slab's calculated lattice. The scales' crystals have lattices of their own, so even a pure metal's line can differ a little from the one that sets its scale.", "binding_energy_eV": {"Ru 3d5/2": {"r²SCAN": 279.99, "RPBE": 280.0, "PBEsol": 279.99}}, "clean_face's_work_function_eV": {"r²SCAN": 5.05, "RPBE": 4.87, "PBEsol": 5.17}, "work_function_with_the_species_in_r²SCAN_eV": 4.91}, "lines": [{"line": "Si 2p3/2", "atom": "Si1", "which_is": "Si in SiH, bonded to H, and to 3 Ru of the surface", "atoms_like_it_with_itself": 1, "bond_lengths_ang": {"H": [1.49], "surface Ru": [2.34, 2.35, 2.35]}, "height_over_the_clean_face's_outermost_heavy_atom_ang": 1.8, "binding_energy_eV": {"r²SCAN": 98.82, "RPBE": 98.9, "PBEsol": 99.01}, "shifts": [{"from": "free SiH4's Si bonded to 4 H", "eV": {"r²SCAN": -3.23, "RPBE": -3.33, "PBEsol": -2.92}, "initial-state_part_in_r²SCAN_eV": 0.89, "final-state_part_in_r²SCAN_eV": -4.12}], "in_r²SCAN": {"bader_charge_without_and_with_the_hole_e": [1.26, 0.2], "species'_gain_of_bader_electrons_with_the_hole": 1.72, "correction_for_the_hole's_images_already_included_eV": 0.0}}, {"line": "Ru 3d5/2", "atom": "Ru2", "which_is": "surface Ru bonded to H and 9 Ru, and to Si of the species", "atoms_like_it_with_itself": 3, "bond_lengths_ang": {"H": [1.8], "Ru": "2.62 to 2.80", "species Si": [2.34]}, "height_over_the_clean_face's_outermost_heavy_atom_ang": 0.1, "binding_energy_eV": {"r²SCAN": 279.66, "RPBE": 279.67, "PBEsol": 279.65}, "shifts": [{"from": "the substrate's own line", "eV": {"r²SCAN": -0.34, "RPBE": -0.33, "PBEsol": -0.35}, "initial-state_part_in_r²SCAN_eV": -0.36, "final-state_part_in_r²SCAN_eV": 0.02}], "in_r²SCAN": {"bader_charge_without_and_with_the_hole_e": [-0.19, -0.47], "correction_for_the_hole's_images_already_included_eV": 0.0}}, {"line": "Ru 3d5/2", "atom": "Ru3", "which_is": "surface Ru bonded to H and 9 Ru", "atoms_like_it_with_itself": 6, "bond_lengths_ang": {"H": [1.95], "Ru": "2.58 to 2.72"}, "height_over_the_clean_face's_outermost_heavy_atom_ang": 0.0, "binding_energy_eV": {"r²SCAN": 279.7, "RPBE": 279.7, "PBEsol": 279.71}, "shifts": [{"from": "the substrate's own line", "eV": {"r²SCAN": -0.3, "RPBE": -0.3, "PBEsol": -0.28}, "initial-state_part_in_r²SCAN_eV": -0.23, "final-state_part_in_r²SCAN_eV": -0.07}], "in_r²SCAN": {"bader_charge_without_and_with_the_hole_e": [0.02, -0.26], "correction_for_the_hole's_images_already_included_eV": 0.0}}], "agreement_of_the_functionals": {"shifts_whose_sign_they_agree_on": 3, "shifts_whose_sign_they_disagree_on": 0, "their_mean_span": "0.15 eV, or 11% of the shifts' mean size"}, "clean_face's_top_atoms'_binding_energies_in_r²SCAN_eV": ["Ru bonded to 9 Ru, 0.0 Å deep: 279.65", "Ru bonded to 12 Ru, 2.0 Å deep: 280.16"], "structure": {"about": "In Å, with z along the outward normal. The atoms with lines are numbered, and the rest of the species and the slab's nearest atoms follow.", "cell_ang": [[10.788, 0.0, 0.0], [-5.394, 9.343, 0.0], [0.0, 0.0, 20.0]], "atoms": ["Si1 0.00 0.00 0.00", "Ru2 -1.40 -0.81 -1.70", "Ru3 -6.72 -0.77 -1.76", "H 0.00 0.00 1.49", "H -2.66 -1.54 -0.64", "H -8.12 -1.54 -0.65", "Ru 1.40 -0.81 -1.70", "Ru 0.00 1.62 -1.70", "Ru -5.39 0.00 -3.83", "Ru -6.75 -2.33 -3.83", "Ru -8.09 0.00 -3.83", "Ru -1.35 -2.34 -3.83", "Ru -2.70 0.00 -3.83", "Ru -4.07 -0.77 -1.76", "Ru -2.70 -3.13 -1.76", "Ru -5.39 1.55 -1.78", "Ru 0.00 0.00 -3.84", "Ru -5.39 -3.11 -1.79", "Ru -8.06 1.57 -1.78", "Ru -2.72 1.57 -1.78", "Ru -8.08 -3.13 -1.76", "Ru 0.00 -3.15 -1.78", "H 0.00 3.08 -0.64"]}, "run_times": ["the ground state of a slab in VASP, in PBEsol and then RPBE and then r²SCAN (69 atoms): 1,602 s on 16 vCPUs (Intel Xeon).", "a core hole of a slab in VASP, in PBEsol and then RPBE and then r²SCAN, 3 runs (69 atoms): 1,124 to 1,879 s each on 16 vCPUs (AMD EPYC, Intel Xeon)."]}